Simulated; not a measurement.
{"formula": "PbOsF6", "space_group": "P-1", "property": "relaxed structure and formation energy", "method": {"name": "r²SCAN", "program": "dft", "known_error": "On oxides and halides in our tests, it missed measured formation enthalpies by 0.07 eV per atom and volumes by 1% on average. Its competing phases and elements may have used any of our builds. Put on one zero, their energies agreed within 0.13 meV per atom in nine of ten, but about one magnetic run in fifty ended in another state."}, "notes": ["The values with spin–orbit coupling rest on a further run, with no atom moved and the spins started along c. All the others leave it out. In our tests on four compounds of Pb, formation energies lay 0.12 eV per atom below measured enthalpies on average without the coupling, and 0.03 below with it.", "The hull is built from a list of measured and predicted phases of these elements, in the same method. Most of those were relaxed by a learned potential and then loosely by DFT, which in a few left the potential's cell as it was.", "In our tests the cohesive energies of 22 transition metals missed by 0.4 eV per atom on average, and a compound carries its elements' errors in proportion.", "Without spin–orbit coupling, which lowers free atoms of Tl, Pb, Bi and Po, the cohesive energy is too high.", "A label such as F1 counts that element's sites, in the structure's order.", "The formation energy is relative to fcc Pb, hcp Os and F₂ molecules.", "Its gap is called direct or indirect in the zone of the magnetic cell, which is twice as large as the crystal's primitive cell and folds its bands.", "The magnetic orders were compared without spin–orbit coupling, which is strong on Os, and can change which is lowest.", "r²SCAN can choose the wrong magnetic order, or give one to a crystal that really has none."], "caution": "Some of these results are doubtful; see the notes after them.", "structure": {"cell": {"a": 4.661, "b": 5.591, "c": 5.705, "alpha": 96.56, "beta": 106.9, "gamma": 113.24}, "sites": [["Pb", "1a", 0, 0, 0], ["Os", "1g", 0, 0.5, 0.5], ["F", "2i", 0.1011, 0.2573, 0.6796], ["F", "2i", 0.2348, 0.4641, 0.2739], ["F", "2i", 0.3664, 0.8243, 0.7654]], "relaxed_in": "r²SCAN", "before_relaxation": {"source": "a calculated one, made by putting other elements into a structure from the Materials Project or the Crystallography Open Database and relaxing it with the learned potential PET-OMat", "space_group": "R-3", "cell": {"a": 5.607, "c": 15.785}, "sites": [["Pb", "3a", 0, 0, 0], ["Os", "3b", 0, 0, 0.5], ["F", "18f", 0.0011, 0.2853, 0.574]]}}, "values": {"formation_energy_eV_per_atom": -2.135, "energy_above_hull_meV_per_atom": 76, "cohesive_energy_eV_per_atom": 4.16, "band_gap_eV": 0.81, "gap_is_direct": false, "least_direct_gap_eV": 0.83, "density_g_per_cm3": 6.73, "volume_Å3_per_atom": 15.77, "magnetic_order": "antiferromagnetic", "kind_of_order_is_decided_in_this_method": false, "net_moment_μB_per_formula_unit": 0.0, "formation_energy_with_spin_orbit_eV_per_atom": -2.099, "band_gap_with_spin_orbit_eV": 0.76, "dimensions_of_bonding": 3, "is_polar": false, "nearest_neighbours_Å": {"Os–F": 1.91, "Pb–F": 2.49}, "neighbours": {"Pb": "8 F (4 at 2.49, 2 at 2.57 and 2 at 2.83 Å)", "Os": "6 F (2 at 1.91, 2 at 1.96 and 2 at 1.98 Å) [OsF₆ octahedron, angles 81 to 99°]", "F1": "1 Os at 1.91 Å and 1 Pb at 2.49 Å (Os–F–Pb 146°)", "F2": "1 Os at 1.96 Å and 1 Pb at 2.49 Å (Os–F–Pb 115°)", "F3": "1 Os at 1.98 Å and 2 Pb at 2.57 and 2.83 Å"}, "shortest_distances_of_other_pairs_Å": {"Pb–Os": 3.76}, "lowest_mixture_of_other_formulas": [{"formula": "PbOsF7", "space_group": "P-1", "share_of_atoms": 0.9, "formation_energy_eV_per_atom": -2.244, "structure_is_by_analogy": true}, {"formula": "PbF2", "space_group": "Fm-3m", "share_of_atoms": 0.075, "formation_energy_eV_per_atom": -2.557, "structure_is_from": "the Materials Project"}, {"formula": "Os", "share_of_atoms": 0.025}], "energy_above_that_mixture_meV_per_atom": 76}, "notes_on_the_results": {"notes": ["DFT reaches this structure both by itself and after a learned potential has taken the relaxation's first steps. No distortion of lower symmetry was looked for, except any that an order of spins or orbitals brings, so the crystal may be unstable against one.", "The crystal's relaxation began in space group R-3 with 8 atoms in the primitive cell, and didn't keep that symmetry.", "Through its 8 F, Pb shares edges with 2 Pb and 2 Os, and corners with 4 Os. Through its 6 F, Os shares edges with 2 Pb, and corners with 4 Pb.", "Another structure of this formula, one from Alexandria in space group C2, lies 11 meV per atom above the crystal.", "The magnetic order is undecided, since the lowest states are too close to rank with confidence.", "Spin–orbit coupling changes the gap by at most a third, and on average narrows the direct gaps by under a third of the least one, so the bands are taken not to be inverted by it.", "Without a U, the gap in r²SCAN of a compound with moments on an open d shell can be several times too narrow."]}, "run_times": {"relaxation_and_ground_state": ["r²SCAN single point, 5 runs (8 atoms, spin-polarised): from 17 s (81 k-points) to 28 s (6×6×6 k-mesh, light settings) on 4 vCPUs (Intel Xeon), summing to 1.9 min.", "r²SCAN single point, 2 runs (spin-polarised): 9 s (8 atoms, 9×9×9 k-mesh) and 10 s (16 atoms, 108 k-points, light settings) on 16 vCPUs.", "r²SCAN relaxation, 2 runs (8 atoms, spin-polarised): 24 s (100 k-points, 6 steps) and 43 s (320 k-points, 7 steps) on 16 vCPUs (Intel Xeon).", "r²SCAN single point (8 atoms, 6×6×6 k-mesh, light settings): 9 s on 4 vCPUs (Intel Xeon).", "r²SCAN single point, 9 runs (spin-polarised): from 11 s (8 atoms, 196 k-points, light settings) to 42 s (16 atoms, 192 k-points) on 16 vCPUs, summing to 2.9 min.", "r²SCAN relaxation, 8 runs (spin-polarised): from 18 s (16 atoms, 168 k-points, 2 steps) to 89 s (8 atoms, 168 k-points, 19 steps) on 16 vCPUs, summing to 5.7 min.", "r²SCAN single point with band energies, 3 runs (16 atoms, spin-polarised): from 13 s (60 k-points, bands at 13 k-points) to 76 s (168 k-points, bands at 305 k-points) on 16 vCPUs (Intel Xeon), summing to 2.0 min.", "r²SCAN+SOC single point with band energies, 2 runs (16 atoms, 60 k-points): 25 s (bands at 13 k-points) and 42 s (with a search for the band edges over many further k-points) on 16 vCPUs.", "Together these used 3.6 vCPU-hours."]}}